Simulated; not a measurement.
{"material": "amorphous Sb₃₇Te₅₄Se₉", "family": "selector and phase-change alloys", "design": {"base": "Te", "second": "Se", "second_percent": 9, "third": "Sb", "third_percent": 37, "fourth": null, "fourth_percent": 0}, "nominal_atomic_percent": {"Sb": 37.0, "Se": 9.0, "Te": 54.0}, "method": "One cell of this glass, which learned potentials quenched from the melt and DFT then relaxed. One cell's values scatter about the glass's. The melts were cooled under a load, which was chosen to bring six trial glasses near their measured densities. So fast a quench leaves more disorder than a real glass has, and the composition may really crystallise or unmix. VASP then calculated the cells in r²SCAN+rVV10 at one k-point, without spin. A cell counts as relaxed if no force is over 0.15 eV/Å. A learned potential proposes how the ions follow a strain or a field, and directions in which it slides are pinned. That can leave one cell's modulus a fifth too high. The moduli are Voigt's averages, an upper bound. Neighbours are counted within 0.4 Å of the sum of their covalent radii but not across four-membered rings, and their means are over the atoms. The mean bond length averages each kind of bond's median. The formation energy is from the elements' crystals and molecules, whose runs had their own cutoff and k-meshes, with no correction. The electrons' responses are plain r²SCAN's. The spectrum is of independent electrons on a finer mesh, with the empty bands raised by HSE06's shift. Tauc's line is fitted where α is 100,000 to 400,000 per cm. The index is at 1550 nm, from that spectrum alone. The index leaves out the defects' absorption, below the Tauc gap or under 0.25 eV in r²SCAN. A nearly gapless cell's index can be a fifth from the others'.", "check_against_measurements": {"summary": "Against measurements on chalcogenide films and glasses, this method's mean error, and its root-mean-square error in a change, were: density 3% low and 4% (32 cases, and 1 with no value); Young's modulus 14% low and 20% (32 cases); index 7% high and 11% (18 cases); dielectric constant κ 4% high and 24% (8 cases, and 2 with no value); Tauc gap 22% low and 29% (27 cases). Over amorphous materials of all sorts, they were 1% high and 2% for 50 bond lengths, and 1% high and 13% for 53 coordination numbers. Between like materials the Tauc gap did no better than predicting no change. There were too few cases to judge dielectric constant κ. No formation energy or thermal conductivity was compared.", "properties": {"density": {"bar": "met", "least_change_taken_as_resolved": "10%"}, "Young's modulus": {"bar": "missed, with an error in a change of 20%, against a bar of 13% and 44% for predicting no change", "least_change_taken_as_resolved": "22%"}, "refractive index": {"bar": "missed, with an error in a change of 11%, against a bar of 3.5% and 22% for predicting no change", "least_change_taken_as_resolved": "13%"}, "mean bond length": {"bar": "missed, with an error in a change of 2.7% among films, against a bar of 2% and 22% for predicting no change", "least_change_taken_as_resolved": "4%"}, "mean coordination number": {"bar": "missed, with an error in a change of 13% (15% among films), against a bar of 10% and 69% for predicting no change", "least_change_taken_as_resolved": "17%"}}, "failed": {"Tauc gap, between like materials": "an error in a change of 29%, against a bar of 9% and 24% for predicting no change"}}, "atoms_in_the_cell": {"Sb": 38, "Se": 9, "Te": 55}, "density_g_per_cm3": 5.81, "youngs_modulus_gpa": 22.371, "mean_coordination": 2.686, "mean_bond_length_angstrom": 2.885, "formation_energy_ev_per_atom": -0.031, "bulk_modulus_gpa": 17.696, "shear_modulus_gpa": 8.676, "failures": [], "structure_from_the_learned_potential": {"cubic_cell_side_angstrom": 15.103, "positions_angstrom": {"Sb": [[4.004, 14.169, 5.971], [14.346, 9.753, 8.673], [8.648, 1.119, 10.233], [7.997, 1.017, 5.167], [12.317, 14.228, 11.38], [13.812, 8.344, 11.33], [4.407, 6.118, 7.613], [3.291, 9.188, 14.735], [7.823, 7.164, 1.567], [11.852, 5.72, 8.815], [3.112, 11.319, 3.199], [6.31, 3.474, 2.084], [3.071, 0.988, 1.241], [0.356, 12.0, 6.234], [10.638, 9.359, 6.557], [11.954, 13.989, 5.607], [9.582, 4.639, 4.554], [7.078, 8.823, 8.42], [7.832, 5.025, 9.733], [1.668, 1.459, 12.593], [13.163, 3.791, 12.444], [0.289, 11.685, 12.732], [4.917, 4.988, 13.588], [5.444, 1.605, 8.806], [0.684, 6.042, 6.237], [10.095, 0.022, 1.644], [7.887, 12.502, 9.562], [6.265, 13.708, 2.499], [12.948, 12.034, 1.921], [15.042, 9.003, 2.73], [7.343, 9.666, 12.188], [10.056, 6.29, 12.746], [8.29, 13.701, 13.293], [14.307, 2.475, 1.011], [1.296, 14.317, 9.362], [3.663, 6.762, 3.098], [11.371, 8.315, 3.426], [1.152, 3.594, 3.447]], "Se": [[8.892, 2.483, 3.021], [6.764, 14.516, 11.248], [5.629, 6.708, 9.852], [4.858, 7.721, 13.276], [9.31, 11.313, 11.523], [14.634, 12.488, 10.33], [2.906, 4.649, 5.117], [5.435, 0.758, 3.952], [14.112, 14.117, 7.148]], "Te": [[14.389, 5.389, 10.285], [6.01, 11.606, 13.784], [3.842, 13.417, 0.822], [2.602, 3.173, 10.412], [12.176, 3.55, 4.9], [8.355, 11.054, 6.926], [12.99, 14.834, 3.116], [0.523, 0.016, 0.184], [10.763, 7.866, 10.468], [14.119, 1.219, 10.75], [7.451, 0.471, 0.299], [1.965, 7.188, 8.516], [14.852, 3.679, 7.628], [8.995, 13.717, 3.983], [1.492, 9.238, 11.919], [6.585, 14.438, 7.445], [5.128, 9.027, 1.885], [7.72, 4.649, 15.022], [0.566, 11.357, 1.233], [0.49, 4.043, 14.105], [13.395, 7.731, 6.936], [3.025, 14.209, 11.537], [12.815, 10.573, 12.856], [12.627, 6.289, 13.836], [10.179, 0.813, 12.599], [15.072, 1.904, 5.373], [12.917, 11.006, 4.571], [12.872, 13.809, 14.279], [3.041, 1.529, 7.322], [10.648, 3.632, 10.462], [1.959, 9.283, 4.93], [5.472, 11.782, 4.726], [6.986, 3.59, 7.384], [1.564, 13.627, 4.162], [10.299, 14.264, 8.895], [14.297, 5.596, 3.219], [8.778, 9.416, 3.486], [12.429, 9.114, 0.953], [2.759, 12.227, 7.953], [5.271, 8.501, 6.303], [4.288, 1.805, 13.905], [11.777, 2.455, 15.056], [10.179, 12.457, 0.334], [2.661, 5.504, 11.847], [3.677, 4.652, 1.156], [10.991, 1.553, 6.54], [9.3, 8.576, 14.337], [7.661, 11.113, 1.05], [6.759, 3.347, 11.671], [1.436, 7.37, 0.878], [5.48, 10.698, 10.008], [9.332, 6.821, 7.001], [11.782, 10.873, 8.656], [10.433, 5.866, 2.127], [6.42, 5.697, 3.906]]}}, "structure_relaxed_by_dft": {"cubic_cell_side_angstrom": 15.228, "positions_angstrom": {"Sb": [[4.102, 14.185, 6.037], [14.422, 9.756, 8.663], [8.736, 0.974, 10.243], [8.048, 1.027, 5.186], [12.567, 14.421, 11.259], [13.889, 8.564, 11.336], [4.54, 5.818, 8.008], [3.394, 9.294, 14.753], [7.8, 7.2, 1.677], [11.668, 5.893, 8.781], [3.12, 11.503, 3.145], [6.189, 3.55, 2.199], [3.31, 1.065, 1.254], [0.39, 12.102, 6.232], [10.583, 9.386, 6.556], [12.114, 14.102, 5.571], [9.55, 4.573, 4.673], [7.046, 8.829, 8.679], [7.962, 4.974, 9.944], [1.779, 1.669, 12.52], [13.182, 3.891, 12.505], [0.464, 11.932, 12.777], [5.061, 4.848, 13.649], [5.556, 1.473, 8.929], [0.766, 6.309, 6.279], [10.088, 15.157, 1.682], [7.865, 12.488, 9.712], [6.358, 13.819, 2.542], [13.065, 12.098, 1.853], [15.177, 9.102, 2.788], [7.224, 9.599, 12.32], [9.82, 6.412, 12.668], [8.399, 13.641, 13.367], [14.757, 2.692, 0.883], [1.321, 14.54, 9.309], [3.629, 6.924, 3.087], [11.413, 8.263, 3.386], [1.311, 3.575, 3.716]], "Se": [[8.987, 2.488, 3.053], [6.87, 14.586, 11.352], [5.767, 6.591, 10.163], [4.787, 7.765, 13.215], [9.282, 11.291, 11.693], [14.902, 12.604, 10.367], [3.001, 4.797, 5.259], [5.533, 0.711, 3.986], [14.238, 14.135, 7.19]], "Te": [[14.265, 5.84, 10.37], [6.069, 11.672, 13.926], [3.92, 13.569, 0.844], [2.737, 3.445, 10.251], [12.119, 3.696, 5.446], [8.258, 10.985, 7.06], [13.152, 15.015, 3.133], [0.823, 0.289, 0.143], [10.79, 8.055, 10.529], [14.376, 1.343, 10.714], [7.551, 0.397, 0.271], [2.36, 7.412, 9.069], [15.128, 3.966, 7.737], [9.09, 13.826, 4.053], [1.498, 9.402, 12.048], [6.667, 14.442, 7.49], [5.213, 9.064, 1.813], [7.53, 4.652, 15.109], [0.58, 11.396, 1.229], [0.469, 4.386, 14.015], [13.468, 7.799, 6.843], [3.12, 14.567, 11.467], [13.01, 11.195, 13.273], [12.198, 6.07, 14.091], [10.328, 0.689, 12.554], [0.061, 2.008, 5.738], [12.957, 11.096, 4.472], [13.02, 14.007, 14.138], [3.149, 1.504, 7.472], [10.814, 3.628, 10.333], [2.052, 9.362, 4.864], [5.501, 11.856, 4.739], [7.024, 3.579, 7.551], [1.603, 13.737, 4.196], [10.309, 14.225, 8.901], [14.642, 5.704, 3.768], [8.807, 9.38, 3.546], [12.499, 9.191, 0.978], [2.778, 12.34, 7.989], [5.254, 8.234, 6.592], [4.444, 1.799, 13.953], [12.386, 1.898, 14.875], [10.162, 12.46, 0.481], [2.113, 5.879, 11.442], [3.682, 4.748, 1.164], [11.02, 1.452, 6.751], [9.162, 8.575, 14.435], [7.725, 11.124, 1.113], [6.898, 3.196, 11.806], [1.521, 7.53, 0.882], [5.422, 10.79, 10.107], [9.254, 6.847, 7.15], [11.857, 10.978, 8.538], [10.442, 5.758, 2.207], [6.401, 5.758, 3.977]]}}, "run_times": ["melt and quench on a learned NEP in LAMMPS, and an anneal on PET-MAD-S 1.6, 6 runs (98 to 102 atoms): 962 to 2,204 s each on 4 vCPUs (AMD EPYC).", "r²SCAN+rVV10 relaxation in VASP, 6 runs (98 to 102 atoms): 998 to 1,869 s each on 16 vCPUs (AMD EPYC, Intel Xeon).", "r²SCAN response to a field in VASP, with no result, 3 runs: 83 to 117 s each on 16 vCPUs (AMD EPYC, Intel Xeon).", "r²SCAN+rVV10 elastic constants in VASP, 5 runs (98 to 102 atoms): 1,213 to 1,509 s each on 16 vCPUs (AMD EPYC, Intel Xeon).", "HSE06 levels in VASP, 4 runs (98 to 102 atoms): 176 to 261 s each on 16 vCPUs (AMD EPYC, Intel Xeon).", "r²SCAN optical spectrum in VASP, 4 runs (98 to 102 atoms): 735 to 1,293 s each on 16 vCPUs (AMD EPYC).", "r²SCAN response to a field in VASP (102 atoms): 3,076 s on 16 vCPUs (AMD EPYC).", "r²SCAN+rVV10 force constants in VASP (102 atoms): 1,057 s on 16 vCPUs (Intel Xeon).", "r²SCAN+rVV10 elastic constants in VASP, with no result: 1,032 s on 16 vCPUs (AMD EPYC)."]}